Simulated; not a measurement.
{"series": "dissociative adsorption, as the site's atoms change (reaction: Si₂H₆(g) → SiH₃* + SiH₃*; crystal: Ge; face: (001)-2×1; cover of the other sites: H; site: the two atoms of one dimer)", "what_changes": "the site's atoms", "about": "These values are gathered from the members' own records, and the series may have further members that aren't given here. A pair of members is compared in the methods that have both. The methods disagree on it if two put it in opposite orders, each by more than any stated margin, and it's otherwise too close to tell if one is within that margin. Signs are counted likewise. A percentage is null where the mean size is within the margin. Agreement between methods doesn't show that they're right.", "quantities": [{"quantity": "the barrier from the lowest earlier minimum on the surface to the saddle, in eV", "methods_and_checks": [{"for": ["at the two atoms of one dimer (bare Ge and bare B)"], "about": "Plane-wave PAW DFT on slabs in the DFT code, with no zero-point terms. A learned potential proposed the structures, r²SCAN+rVV10 converged them, and any other method is a single point on those. This sort of step missed our check against measurements. Against 3 measured activation energies of hydrides' and HCl's sticking on Si(001) and Ge(001), with zero-point terms added and the lowest of our mechanisms for each, r²SCAN+rVV10 was off by 0.33 eV on average (98% of their mean size), and too low in each. On the same structures the error was 0.26 eV (77%) in HSE06-D3(BJ), 0.21 eV (62%) in rev-vdW-DF2, 0.19 eV (57%) in RPBE. An apparent activation energy of sticking is only a rough measure of the saddle's energy from the gas. RPBE has no dispersion term, so can put a state that dispersion binds, as it does a large adsorbed molecule, far too high. The methods' agreement is therefore also counted without it."}, {"for": ["at the two atoms of one dimer (bare Ge and bare Ga)", "at the two atoms of one dimer (bare Ge and bare Ge)", "at the two atoms of one dimer (bare Ge and bare P)", "at the two atoms of one dimer (bare Ge and bare Si)", "at the two atoms of one dimer (bare Ge and bare Sn)"], "about": "Plane-wave PAW DFT on slabs in the DFT code, with no zero-point terms. A learned potential proposed the structures, r²SCAN+rVV10 converged them, and any other method is a single point on those. This sort of step missed our check against measurements. Against 3 measured activation energies of hydrides' and HCl's sticking on Si(001) and Ge(001), with zero-point terms added and the lowest of our mechanisms for each, r²SCAN+rVV10 was off by 0.33 eV on average (98% of their mean size), and too low in each. On the same structures the error was 0.26 eV (77%) in HSE06-D3(BJ), 0.21 eV (62%) in rev-vdW-DF2, 0.19 eV (57%) in RPBE. An apparent activation energy of sticking is only a rough measure of the saddle's energy from the gas. RPBE has no dispersion term, so can put a state that dispersion binds, as it does a large adsorbed molecule, far too high. The methods' agreement is therefore also counted without it. A value “on a cluster” is a hybrid's on the slab, corrected to the named method on a cluster that is cut from it, and so isn't independent of that hybrid's."}], "members": [{"member": "at the two atoms of one dimer (bare Ge and bare B)", "note": "No path was found."}, {"member": "at the two atoms of one dimer (bare Ge and bare Ga)", "r²SCAN+rVV10": 0.61, "HSE06-D3(BJ)": 0.62, "rev-vdW-DF2": 0.63, "RPBE": 0.73, "ωB97M-V on a cluster": 0.8}, {"member": "at the two atoms of one dimer (bare Ge and bare Ge)", "r²SCAN+rVV10": 0.34, "HSE06-D3(BJ)": 0.29, "rev-vdW-DF2": 0.38, "RPBE": 0.62, "ωB97M-V on a cluster": 0.34}, {"member": "at the two atoms of one dimer (bare Ge and bare P)", "r²SCAN+rVV10": 0.65, "HSE06-D3(BJ)": 0.68, "rev-vdW-DF2": 0.7, "RPBE": 0.67, "ωB97M-V on a cluster": 0.83}, {"member": "at the two atoms of one dimer (bare Ge and bare Si)", "r²SCAN+rVV10": 0.66, "HSE06-D3(BJ)": 0.74, "rev-vdW-DF2": 0.75, "RPBE": 0.55, "ωB97M-V on a cluster": 0.99}, {"member": "at the two atoms of one dimer (bare Ge and bare Sn)", "r²SCAN+rVV10": 0.36, "HSE06-D3(BJ)": 0.32, "rev-vdW-DF2": 0.4, "RPBE": 0.62, "ωB97M-V on a cluster": 0.36}], "agreement": {"margin": 0.03, "all methods but RPBE and ωB97M-V on a cluster": {"on_each_member's_sign": {"agree": 5, "disagree": 0}, "on_each_pair's_order": {"agree": 8, "disagree": 0, "too_close_to_tell": 2}}, "all methods": {"on_each_member's_sign": {"agree": 5, "disagree": 0}, "on_each_pair's_order": {"agree": 4, "disagree": 5, "too_close_to_tell": 1}}, "HSE06-D3(BJ) against r²SCAN+rVV10": {"on_each_member's_sign": {"agree": 5, "disagree": 0}, "on_each_pair's_order": {"agree": 8, "disagree": 0, "too_close_to_tell": 2}, "mean_difference": 0.006, "mean_absolute_difference_as_percent_of_the_mean_size": 8.0, "mean_absolute_difference_in_changes_between_members_as_percent_of_their_mean_size": 35.5}, "rev-vdW-DF2 against r²SCAN+rVV10": {"on_each_member's_sign": {"agree": 5, "disagree": 0}, "on_each_pair's_order": {"agree": 8, "disagree": 0, "too_close_to_tell": 2}, "mean_difference": 0.048, "mean_absolute_difference_as_percent_of_the_mean_size": 9.2, "mean_absolute_difference_in_changes_between_members_as_percent_of_their_mean_size": 16.1}, "RPBE against r²SCAN+rVV10": {"on_each_member's_sign": {"agree": 5, "disagree": 0}, "on_each_pair's_order": {"agree": 4, "disagree": 4, "too_close_to_tell": 2}, "mean_difference": 0.114, "mean_absolute_difference_as_percent_of_the_mean_size": 30.2, "mean_absolute_difference_in_changes_between_members_as_percent_of_their_mean_size": 109.7}, "ωB97M-V on a cluster against r²SCAN+rVV10": {"on_each_member's_sign": {"agree": 5, "disagree": 0}, "on_each_pair's_order": {"agree": 7, "disagree": 0, "too_close_to_tell": 3}, "mean_difference": 0.14, "mean_absolute_difference_as_percent_of_the_mean_size": 26.7, "mean_absolute_difference_in_changes_between_members_as_percent_of_their_mean_size": 91.4}}}, {"quantity": "the largest rise on the whole way from the reactants to the products, any desorption included, in eV", "methods_and_checks": [{"for": ["at the two atoms of one dimer (bare Ge and bare B)"], "about": "Plane-wave PAW DFT on slabs in the DFT code, with no zero-point terms. A learned potential proposed the structures, r²SCAN+rVV10 converged them, and any other method is a single point on those. This sort of step missed our check against measurements. Against 3 measured activation energies of hydrides' and HCl's sticking on Si(001) and Ge(001), with zero-point terms added and the lowest of our mechanisms for each, r²SCAN+rVV10 was off by 0.33 eV on average (98% of their mean size), and too low in each. On the same structures the error was 0.26 eV (77%) in HSE06-D3(BJ), 0.21 eV (62%) in rev-vdW-DF2, 0.19 eV (57%) in RPBE. An apparent activation energy of sticking is only a rough measure of the saddle's energy from the gas. RPBE has no dispersion term, so can put a state that dispersion binds, as it does a large adsorbed molecule, far too high. The methods' agreement is therefore also counted without it."}, {"for": ["at the two atoms of one dimer (bare Ge and bare Ga)", "at the two atoms of one dimer (bare Ge and bare Ge)", "at the two atoms of one dimer (bare Ge and bare P)", "at the two atoms of one dimer (bare Ge and bare Si)", "at the two atoms of one dimer (bare Ge and bare Sn)"], "about": "Plane-wave PAW DFT on slabs in the DFT code, with no zero-point terms. A learned potential proposed the structures, r²SCAN+rVV10 converged them, and any other method is a single point on those. This sort of step missed our check against measurements. Against 3 measured activation energies of hydrides' and HCl's sticking on Si(001) and Ge(001), with zero-point terms added and the lowest of our mechanisms for each, r²SCAN+rVV10 was off by 0.33 eV on average (98% of their mean size), and too low in each. On the same structures the error was 0.26 eV (77%) in HSE06-D3(BJ), 0.21 eV (62%) in rev-vdW-DF2, 0.19 eV (57%) in RPBE. An apparent activation energy of sticking is only a rough measure of the saddle's energy from the gas. RPBE has no dispersion term, so can put a state that dispersion binds, as it does a large adsorbed molecule, far too high. The methods' agreement is therefore also counted without it. A value “on a cluster” is a hybrid's on the slab, corrected to the named method on a cluster that is cut from it, and so isn't independent of that hybrid's."}], "members": [{"member": "at the two atoms of one dimer (bare Ge and bare B)", "note": "No path was found."}, {"member": "at the two atoms of one dimer (bare Ge and bare Ga)", "r²SCAN+rVV10": 0.61, "HSE06-D3(BJ)": 0.62, "rev-vdW-DF2": 0.63, "RPBE": 0.89, "ωB97M-V on a cluster": 0.8}, {"member": "at the two atoms of one dimer (bare Ge and bare Ge)", "r²SCAN+rVV10": 0.34, "HSE06-D3(BJ)": 0.29, "rev-vdW-DF2": 0.38, "RPBE": 0.81, "ωB97M-V on a cluster": 0.34}, {"member": "at the two atoms of one dimer (bare Ge and bare P)", "r²SCAN+rVV10": 0.65, "HSE06-D3(BJ)": 0.68, "rev-vdW-DF2": 0.7, "RPBE": 0.95, "ωB97M-V on a cluster": 0.83}, {"member": "at the two atoms of one dimer (bare Ge and bare Si)", "r²SCAN+rVV10": 0.66, "HSE06-D3(BJ)": 0.74, "rev-vdW-DF2": 0.75, "RPBE": 0.8, "ωB97M-V on a cluster": 0.99}, {"member": "at the two atoms of one dimer (bare Ge and bare Sn)", "r²SCAN+rVV10": 0.36, "HSE06-D3(BJ)": 0.32, "rev-vdW-DF2": 0.4, "RPBE": 0.83, "ωB97M-V on a cluster": 0.36}], "agreement": {"margin": 0.03, "all methods but RPBE and ωB97M-V on a cluster": {"on_each_member's_sign": {"agree": 5, "disagree": 0}, "on_each_pair's_order": {"agree": 8, "disagree": 0, "too_close_to_tell": 2}}, "all methods": {"on_each_member's_sign": {"agree": 5, "disagree": 0}, "on_each_pair's_order": {"agree": 4, "disagree": 2, "too_close_to_tell": 4}}, "HSE06-D3(BJ) against r²SCAN+rVV10": {"on_each_member's_sign": {"agree": 5, "disagree": 0}, "on_each_pair's_order": {"agree": 8, "disagree": 0, "too_close_to_tell": 2}, "mean_difference": 0.006, "mean_absolute_difference_as_percent_of_the_mean_size": 8.0, "mean_absolute_difference_in_changes_between_members_as_percent_of_their_mean_size": 35.5}, "rev-vdW-DF2 against r²SCAN+rVV10": {"on_each_member's_sign": {"agree": 5, "disagree": 0}, "on_each_pair's_order": {"agree": 8, "disagree": 0, "too_close_to_tell": 2}, "mean_difference": 0.048, "mean_absolute_difference_as_percent_of_the_mean_size": 9.2, "mean_absolute_difference_in_changes_between_members_as_percent_of_their_mean_size": 16.1}, "RPBE against r²SCAN+rVV10": {"on_each_member's_sign": {"agree": 5, "disagree": 0}, "on_each_pair's_order": {"agree": 5, "disagree": 1, "too_close_to_tell": 4}, "mean_difference": 0.332, "mean_absolute_difference_as_percent_of_the_mean_size": 63.4, "mean_absolute_difference_in_changes_between_members_as_percent_of_their_mean_size": 91.4}, "ωB97M-V on a cluster against r²SCAN+rVV10": {"on_each_member's_sign": {"agree": 5, "disagree": 0}, "on_each_pair's_order": {"agree": 7, "disagree": 0, "too_close_to_tell": 3}, "mean_difference": 0.14, "mean_absolute_difference_as_percent_of_the_mean_size": 26.7, "mean_absolute_difference_in_changes_between_members_as_percent_of_their_mean_size": 91.4}}}, {"quantity": "the saddle's energy from the gas, in eV", "methods_and_checks": [{"for": ["at the two atoms of one dimer (bare Ge and bare B)"], "about": "Plane-wave PAW DFT on slabs in the DFT code, with no zero-point terms. A learned potential proposed the structures, r²SCAN+rVV10 converged them, and any other method is a single point on those. This sort of step missed our check against measurements. Against 3 measured activation energies of hydrides' and HCl's sticking on Si(001) and Ge(001), with zero-point terms added and the lowest of our mechanisms for each, r²SCAN+rVV10 was off by 0.33 eV on average (98% of their mean size), and too low in each. On the same structures the error was 0.26 eV (77%) in HSE06-D3(BJ), 0.21 eV (62%) in rev-vdW-DF2, 0.19 eV (57%) in RPBE. An apparent activation energy of sticking is only a rough measure of the saddle's energy from the gas. RPBE has no dispersion term, so can put a state that dispersion binds, as it does a large adsorbed molecule, far too high. The methods' agreement is therefore also counted without it."}, {"for": ["at the two atoms of one dimer (bare Ge and bare Ga)", "at the two atoms of one dimer (bare Ge and bare Ge)", "at the two atoms of one dimer (bare Ge and bare P)", "at the two atoms of one dimer (bare Ge and bare Si)", "at the two atoms of one dimer (bare Ge and bare Sn)"], "about": "Plane-wave PAW DFT on slabs in the DFT code, with no zero-point terms. A learned potential proposed the structures, r²SCAN+rVV10 converged them, and any other method is a single point on those. This sort of step missed our check against measurements. Against 3 measured activation energies of hydrides' and HCl's sticking on Si(001) and Ge(001), with zero-point terms added and the lowest of our mechanisms for each, r²SCAN+rVV10 was off by 0.33 eV on average (98% of their mean size), and too low in each. On the same structures the error was 0.26 eV (77%) in HSE06-D3(BJ), 0.21 eV (62%) in rev-vdW-DF2, 0.19 eV (57%) in RPBE. An apparent activation energy of sticking is only a rough measure of the saddle's energy from the gas. RPBE has no dispersion term, so can put a state that dispersion binds, as it does a large adsorbed molecule, far too high. The methods' agreement is therefore also counted without it. A value “on a cluster” is a hybrid's on the slab, corrected to the named method on a cluster that is cut from it, and so isn't independent of that hybrid's."}], "members": [{"member": "at the two atoms of one dimer (bare Ge and bare B)", "note": "No path was found."}, {"member": "at the two atoms of one dimer (bare Ge and bare Ga)", "r²SCAN+rVV10": 0.17, "HSE06-D3(BJ)": 0.03, "rev-vdW-DF2": 0.27, "RPBE": 0.89, "ωB97M-V on a cluster": 0.3}, {"member": "at the two atoms of one dimer (bare Ge and bare Ge)", "r²SCAN+rVV10": -0.09, "HSE06-D3(BJ)": -0.3, "rev-vdW-DF2": -0.02, "RPBE": 0.81, "ωB97M-V on a cluster": -0.2}, {"member": "at the two atoms of one dimer (bare Ge and bare P)", "r²SCAN+rVV10": 0.29, "HSE06-D3(BJ)": 0.14, "rev-vdW-DF2": 0.36, "RPBE": 0.95, "ωB97M-V on a cluster": 0.36}, {"member": "at the two atoms of one dimer (bare Ge and bare Si)", "r²SCAN+rVV10": 0.13, "HSE06-D3(BJ)": 0.03, "rev-vdW-DF2": 0.27, "RPBE": 0.8, "ωB97M-V on a cluster": 0.33}, {"member": "at the two atoms of one dimer (bare Ge and bare Sn)", "r²SCAN+rVV10": -0.1, "HSE06-D3(BJ)": -0.3, "rev-vdW-DF2": 0.0, "RPBE": 0.83, "ωB97M-V on a cluster": -0.2}], "agreement": {"margin": 0.03, "all methods but RPBE and ωB97M-V on a cluster": {"on_each_member's_sign": {"agree": 1, "disagree": 0, "too_close_to_tell": 4}, "on_each_pair's_order": {"agree": 8, "disagree": 0, "too_close_to_tell": 2}}, "all methods": {"on_each_member's_sign": {"agree": 1, "disagree": 2, "too_close_to_tell": 2}, "on_each_pair's_order": {"agree": 5, "disagree": 0, "too_close_to_tell": 5}}, "HSE06-D3(BJ) against r²SCAN+rVV10": {"on_each_member's_sign": {"agree": 3, "disagree": 0, "too_close_to_tell": 2}, "on_each_pair's_order": {"agree": 8, "disagree": 0, "too_close_to_tell": 2}, "mean_difference": -0.16, "mean_absolute_difference_as_percent_of_the_mean_size": 102.6, "mean_absolute_difference_in_changes_between_members_as_percent_of_their_mean_size": 26.9}, "rev-vdW-DF2 against r²SCAN+rVV10": {"on_each_member's_sign": {"agree": 3, "disagree": 0, "too_close_to_tell": 2}, "on_each_pair's_order": {"agree": 8, "disagree": 0, "too_close_to_tell": 2}, "mean_difference": 0.096, "mean_absolute_difference_as_percent_of_the_mean_size": 61.5, "mean_absolute_difference_in_changes_between_members_as_percent_of_their_mean_size": 16.3}, "RPBE against r²SCAN+rVV10": {"on_each_member's_sign": {"agree": 3, "disagree": 2}, "on_each_pair's_order": {"agree": 7, "disagree": 0, "too_close_to_tell": 3}, "mean_difference": 0.776, "mean_absolute_difference_as_percent_of_the_mean_size": 497.4, "mean_absolute_difference_in_changes_between_members_as_percent_of_their_mean_size": 74.0}, "ωB97M-V on a cluster against r²SCAN+rVV10": {"on_each_member's_sign": {"agree": 5, "disagree": 0}, "on_each_pair's_order": {"agree": 7, "disagree": 0, "too_close_to_tell": 3}, "mean_difference": 0.038, "mean_absolute_difference_as_percent_of_the_mean_size": 78.2, "mean_absolute_difference_in_changes_between_members_as_percent_of_their_mean_size": 81.7}}}, {"quantity": "the reaction energy, in eV", "methods_and_checks": [{"for": ["at the two atoms of one dimer (bare Ge and bare B)"], "about": "Plane-wave PAW DFT on slabs in the DFT code, with no zero-point terms. A learned potential proposed the structures, r²SCAN+rVV10 converged them, and any other method is a single point on those. This sort of step missed our check against measurements. Against 3 measured activation energies of hydrides' and HCl's sticking on Si(001) and Ge(001), with zero-point terms added and the lowest of our mechanisms for each, r²SCAN+rVV10 was off by 0.33 eV on average (98% of their mean size), and too low in each. On the same structures the error was 0.26 eV (77%) in HSE06-D3(BJ), 0.21 eV (62%) in rev-vdW-DF2, 0.19 eV (57%) in RPBE. An apparent activation energy of sticking is only a rough measure of the saddle's energy from the gas. RPBE has no dispersion term, so can put a state that dispersion binds, as it does a large adsorbed molecule, far too high. The methods' agreement is therefore also counted without it."}, {"for": ["at the two atoms of one dimer (bare Ge and bare Ga)", "at the two atoms of one dimer (bare Ge and bare Ge)", "at the two atoms of one dimer (bare Ge and bare P)", "at the two atoms of one dimer (bare Ge and bare Si)", "at the two atoms of one dimer (bare Ge and bare Sn)"], "about": "Plane-wave PAW DFT on slabs in the DFT code, with no zero-point terms. A learned potential proposed the structures, r²SCAN+rVV10 converged them, and any other method is a single point on those. This sort of step missed our check against measurements. Against 3 measured activation energies of hydrides' and HCl's sticking on Si(001) and Ge(001), with zero-point terms added and the lowest of our mechanisms for each, r²SCAN+rVV10 was off by 0.33 eV on average (98% of their mean size), and too low in each. On the same structures the error was 0.26 eV (77%) in HSE06-D3(BJ), 0.21 eV (62%) in rev-vdW-DF2, 0.19 eV (57%) in RPBE. An apparent activation energy of sticking is only a rough measure of the saddle's energy from the gas. RPBE has no dispersion term, so can put a state that dispersion binds, as it does a large adsorbed molecule, far too high. The methods' agreement is therefore also counted without it. A value “on a cluster” is a hybrid's on the slab, corrected to the named method on a cluster that is cut from it, and so isn't independent of that hybrid's."}], "members": [{"member": "at the two atoms of one dimer (bare Ge and bare B)", "note": "Its own record lists a doubt. One of its states has partly filled levels, and so no true spin state. The program warned of one of its states in HSE06-D3(BJ).", "r²SCAN+rVV10": -1.75, "HSE06-D3(BJ)": -1.89, "rev-vdW-DF2": -1.78, "RPBE": -1.08}, {"member": "at the two atoms of one dimer (bare Ge and bare Ga)", "note": "The program warned of one of its states in HSE06-D3(BJ).", "r²SCAN+rVV10": -1.14, "HSE06-D3(BJ)": -1.22, "rev-vdW-DF2": -1.17, "RPBE": -0.67}, {"member": "at the two atoms of one dimer (bare Ge and bare Ge)", "r²SCAN+rVV10": -2.11, "HSE06-D3(BJ)": -2.29, "rev-vdW-DF2": -1.74, "RPBE": -1.19, "ωB97M-V on a cluster": -2.27}, {"member": "at the two atoms of one dimer (bare Ge and bare P)", "r²SCAN+rVV10": -0.76, "HSE06-D3(BJ)": -0.93, "rev-vdW-DF2": -0.75, "RPBE": -0.03}, {"member": "at the two atoms of one dimer (bare Ge and bare Si)", "r²SCAN+rVV10": -2.35, "HSE06-D3(BJ)": -2.55, "rev-vdW-DF2": -2.02, "RPBE": -1.46, "ωB97M-V on a cluster": -2.5}, {"member": "at the two atoms of one dimer (bare Ge and bare Sn)", "r²SCAN+rVV10": -1.8, "HSE06-D3(BJ)": -1.99, "rev-vdW-DF2": -1.42, "RPBE": -0.92, "ωB97M-V on a cluster": -2.0}], "agreement": {"margin": 0.03, "all methods but RPBE and ωB97M-V on a cluster": {"on_each_member's_sign": {"agree": 6, "disagree": 0}, "on_each_pair's_order": {"agree": 13, "disagree": 2}}, "all methods": {"on_each_member's_sign": {"agree": 5, "disagree": 0, "too_close_to_tell": 1}, "on_each_pair's_order": {"agree": 13, "disagree": 2}}, "HSE06-D3(BJ) against r²SCAN+rVV10": {"on_each_member's_sign": {"agree": 6, "disagree": 0}, "on_each_pair's_order": {"agree": 15, "disagree": 0}, "mean_difference": -0.16, "mean_absolute_difference_as_percent_of_the_mean_size": 9.7, "mean_absolute_difference_in_changes_between_members_as_percent_of_their_mean_size": 7.0}, "rev-vdW-DF2 against r²SCAN+rVV10": {"on_each_member's_sign": {"agree": 6, "disagree": 0}, "on_each_pair's_order": {"agree": 13, "disagree": 2}, "mean_difference": 0.172, "mean_absolute_difference_as_percent_of_the_mean_size": 11.6, "mean_absolute_difference_in_changes_between_members_as_percent_of_their_mean_size": 32.7}, "RPBE against r²SCAN+rVV10": {"on_each_member's_sign": {"agree": 5, "disagree": 0, "too_close_to_tell": 1}, "on_each_pair's_order": {"agree": 14, "disagree": 1}, "mean_difference": 0.76, "mean_absolute_difference_as_percent_of_the_mean_size": 46.0, "mean_absolute_difference_in_changes_between_members_as_percent_of_their_mean_size": 28.0}, "ωB97M-V on a cluster against r²SCAN+rVV10": {"on_each_member's_sign": {"agree": 3, "disagree": 0}, "on_each_pair's_order": {"agree": 3, "disagree": 0}, "mean_difference": -0.17, "mean_absolute_difference_as_percent_of_the_mean_size": 8.1, "mean_absolute_difference_in_changes_between_members_as_percent_of_their_mean_size": 9.1}}}, {"quantity": "the adsorption energy, in eV", "methods_and_checks": ["Plane-wave PAW DFT on slabs in the DFT code, with no zero-point terms. A learned potential proposed the structures, r²SCAN+rVV10 converged them, and any other method is a single point on those. This sort of step missed our check against measurements. Against 3 measured activation energies of hydrides' and HCl's sticking on Si(001) and Ge(001), with zero-point terms added and the lowest of our mechanisms for each, r²SCAN+rVV10 was off by 0.33 eV on average (98% of their mean size), and too low in each. On the same structures the error was 0.26 eV (77%) in HSE06-D3(BJ), 0.21 eV (62%) in rev-vdW-DF2, 0.19 eV (57%) in RPBE. An apparent activation energy of sticking is only a rough measure of the saddle's energy from the gas. RPBE has no dispersion term, so can put a state that dispersion binds, as it does a large adsorbed molecule, far too high. The methods' agreement is therefore also counted without it. A value “on a cluster” is a hybrid's on the slab, corrected to the named method on a cluster that is cut from it, and so isn't independent of that hybrid's."], "members": [{"member": "at the two atoms of one dimer (bare Ge and bare Ga)", "r²SCAN+rVV10": -0.44, "HSE06-D3(BJ)": -0.59, "rev-vdW-DF2": -0.36, "RPBE": 0.16, "ωB97M-V on a cluster": -0.5}, {"member": "at the two atoms of one dimer (bare Ge and bare Ge)", "r²SCAN+rVV10": -0.43, "HSE06-D3(BJ)": -0.58, "rev-vdW-DF2": -0.39, "RPBE": 0.19, "ωB97M-V on a cluster": -0.53}, {"member": "at the two atoms of one dimer (bare Ge and bare P)", "r²SCAN+rVV10": -0.36, "HSE06-D3(BJ)": -0.54, "rev-vdW-DF2": -0.33, "RPBE": 0.28, "ωB97M-V on a cluster": -0.47}, {"member": "at the two atoms of one dimer (bare Ge and bare Si)", "r²SCAN+rVV10": -0.53, "HSE06-D3(BJ)": -0.7, "rev-vdW-DF2": -0.48, "RPBE": 0.25, "ωB97M-V on a cluster": -0.65}, {"member": "at the two atoms of one dimer (bare Ge and bare Sn)", "r²SCAN+rVV10": -0.46, "HSE06-D3(BJ)": -0.62, "rev-vdW-DF2": -0.4, "RPBE": 0.21, "ωB97M-V on a cluster": -0.57}], "agreement": {"margin": 0.03, "all methods but RPBE and ωB97M-V on a cluster": {"on_each_member's_sign": {"agree": 5, "disagree": 0}, "on_each_pair's_order": {"agree": 6, "disagree": 0, "too_close_to_tell": 4}}, "all methods": {"on_each_member's_sign": {"agree": 0, "disagree": 5}, "on_each_pair's_order": {"agree": 2, "disagree": 4, "too_close_to_tell": 4}}, "HSE06-D3(BJ) against r²SCAN+rVV10": {"on_each_member's_sign": {"agree": 5, "disagree": 0}, "on_each_pair's_order": {"agree": 7, "disagree": 0, "too_close_to_tell": 3}, "mean_difference": -0.162, "mean_absolute_difference_as_percent_of_the_mean_size": 36.5, "mean_absolute_difference_in_changes_between_members_as_percent_of_their_mean_size": 21.6}, "rev-vdW-DF2 against r²SCAN+rVV10": {"on_each_member's_sign": {"agree": 5, "disagree": 0}, "on_each_pair's_order": {"agree": 6, "disagree": 0, "too_close_to_tell": 4}, "mean_difference": 0.052, "mean_absolute_difference_as_percent_of_the_mean_size": 11.7, "mean_absolute_difference_in_changes_between_members_as_percent_of_their_mean_size": 32.4}, "RPBE against r²SCAN+rVV10": {"on_each_member's_sign": {"agree": 0, "disagree": 5}, "on_each_pair's_order": {"agree": 3, "disagree": 3, "too_close_to_tell": 4}, "mean_difference": 0.662, "mean_absolute_difference_as_percent_of_the_mean_size": 149.1, "mean_absolute_difference_in_changes_between_members_as_percent_of_their_mean_size": 110.8}, "ωB97M-V on a cluster against r²SCAN+rVV10": {"on_each_member's_sign": {"agree": 5, "disagree": 0}, "on_each_pair's_order": {"agree": 6, "disagree": 0, "too_close_to_tell": 4}, "mean_difference": -0.1, "mean_absolute_difference_as_percent_of_the_mean_size": 22.5, "mean_absolute_difference_in_changes_between_members_as_percent_of_their_mean_size": 35.1}}}]}